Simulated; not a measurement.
{"formula": "LaYBi", "space_group": "I4/mmm", "property": "relaxed structure and formation energy", "method": {"name": "r²SCAN+rVV10", "program": "dft", "known_error": "On compounds with a large volume per atom in our tests, it missed measured formation enthalpies by 0.06 eV per atom and volumes by 1.7% on average. Its competing phases and elements may have used any of our builds. Put on one zero, their energies agreed within 0.13 meV per atom in nine of ten, but about one magnetic run in fifty ended in another state."}, "notes": ["A learned potential took the relaxation's first steps, and DFT finished it. No distortion of lower symmetry was looked for, except any that an order of spins or orbitals brings, so the crystal may be unstable against one.", "The values with spin–orbit coupling rest on a further run, with no atom moved and the spins started along c. All the others leave it out. In our tests on four compounds of Pb, formation energies lay 0.12 eV per atom below measured enthalpies on average without the coupling, and 0.03 below with it.", "The hull is built from a list of measured and predicted phases of these elements, in the same method. Most of those were relaxed by a learned potential and then loosely by DFT, which in a few left the potential's cell as it was.", "In our tests the cohesive energies of 22 transition metals missed by 0.4 eV per atom on average, and a compound carries its elements' errors in proportion.", "Without spin–orbit coupling, which lowers free atoms of Tl, Pb, Bi and Po, the cohesive energy is too high.", "The states at the Fermi level are averaged over about 0.1 eV.", "The formation energy is relative to double hcp La, hcp Y (ferromagnetic in r²SCAN+rVV10, unlike the real metal; the moments lower that metal by about 40 meV per Y atom) and rhombohedral Bi."], "caution": "Some of these results are doubtful; see the notes after them.", "structure": {"cell": {"a": 4.51, "c": 17.997}, "sites": [["La", "4c", 0, 0.5, 0], ["Y", "4e", 0, 0, 0.1796], ["Bi", "4e", 0, 0, 0.3544]], "relaxed_in": "r²SCAN+rVV10", "before_relaxation": {"source": "a calculated one from the Alexandria database", "space_group": "I4/mmm", "cell": {"a": 4.562, "c": 17.999}, "sites": [["La", "4c", 0, 0.5, 0], ["Y", "4e", 0, 0, 0.179], ["Bi", "4e", 0, 0, 0.3551]]}}, "values": {"formation_energy_eV_per_atom": -0.836, "energy_above_hull_meV_per_atom": 34, "cohesive_energy_eV_per_atom": 4.54, "band_gap_eV": 0.0, "states_at_fermi_level_per_eV_per_atom": 0.77, "unenhanced_sommerfeld_coefficient_mJ_per_K2_per_mol_of_atoms": 1.81, "density_g_per_cm3": 7.93, "volume_Å3_per_atom": 30.51, "magnetic_order": "ferromagnetic", "kind_of_order_is_decided_in_this_method": true, "net_moment_μB_per_formula_unit": 0.54, "formation_energy_with_spin_orbit_eV_per_atom": -0.811, "band_gap_with_spin_orbit_eV": 0.0, "states_at_fermi_level_with_spin_orbit_per_eV_per_atom": 0.78, "dimensions_of_bonding": 3, "is_polar": false, "nearest_neighbours_Å": {"Y–Bi": 3.15, "La–La": 3.19}, "neighbours": {"La": "4 La at 3.19 Å, 4 Bi at 3.46 Å and 4 Y at 3.94 Å", "Y": "5 Bi (1 at 3.15 and 4 at 3.25 Å) and 4 La at 3.94 Å", "Bi": "5 Y (1 at 3.15 and 4 at 3.25 Å) and 4 La at 3.46 Å"}, "lowest_mixture_of_other_formulas": [{"formula": "LaBi", "space_group": "Fm-3m", "share_of_atoms": 0.667, "formation_energy_eV_per_atom": -1.305, "structure_is_from": "the Materials Project"}, {"formula": "Y", "share_of_atoms": 0.333}], "energy_above_that_mixture_meV_per_atom": 34}, "notes_on_the_results": {"notes": ["Another structure of this formula, one from Alexandria in space group P4/nmm, lies 31 meV per atom below the crystal. That structure has a formation energy of −0.867 eV per atom and 32.3 Å³ per atom, and is listed with 6 atoms in its primitive cell. On its own mesh of k-points, that structure's gap is zero in r²SCAN+rVV10 (a full calculation may find another magnetic order, and a gap that differs by about 1 eV).", "DFT often gives a metal weak moments that the real one lacks, so this one's may not be real."]}, "run_times": {"relaxation_and_ground_state": ["The learned potential PET-MAD, first guess at the structure, which DFT may not use (6 atoms): 10 s on 4 vCPUs (AMD EPYC).", "r²SCAN+rVV10 single point, 8 runs: from 7 s (6 atoms, 200 k-points, light settings) to 45 s (12 atoms, 100 k-points, spin-polarised, light settings) on 4 vCPUs (AMD EPYC), summing to 2.5 min.", "r²SCAN+rVV10 single point, 2 runs (12 atoms, 100 k-points, spin-polarised, light settings): 15 to 20 s each on 16 vCPUs (AMD EPYC).", "r²SCAN+rVV10 relaxation (6 atoms, 243 k-points, 5 steps): 6 s on 16 vCPUs (AMD EPYC).", "r²SCAN+rVV10 single point with band energies (6 atoms, 512 k-points, bands at 127 k-points, spin-polarised): 17 s on 16 vCPUs (AMD EPYC).", "r²SCAN+rVV10 single point with density of states (6 atoms, 147 k-points, 1,176-point k-mesh for the density of states, spin-polarised): 18 s on 16 vCPUs (AMD EPYC).", "r²SCAN+rVV10+SOC single point with density of states (6 atoms, 147 k-points, 1,176-point k-mesh for the density of states): 32 s on 16 vCPUs (AMD EPYC).", "Together these used 40 vCPU-minutes."]}}